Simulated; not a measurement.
{"material": "amorphous SiO₂/largely crystalline HfO₂ with an oxide layer of 50% Li and 50% Mg", "family": "dipole layers between amorphous silica and largely crystalline hafnia", "design": {"dopant": "Li", "codopant": "Mg", "share": 50}, "added_cations_1e14_per_cm2": {"Li": 3.63, "Mg": 3.63}, "method": "Learned potentials made this structure. NEP89 quenched the two films, and PET-MAD relaxed them, and then, with every mass set to 25 u, melted the middle of the stack at 5000 K, held it at 3200 K for 4.5 ps, cooled it to 1400 K in 9 ps and then to 100 K, and relaxed it. r²SCAN at 500 eV (PAW, Γ point, dipole correction) then relaxed it for up to 12 steps, towards 0.12 eV/Å. Atoms tagged 0 stayed where the potentials put them, and those tagged 2 moved as one body. The undoped stacks' and crystalline oxides' values were calculated beforehand in the DFT code, with the same PAW files. A threshold shift is the vacuum step of a blank, which is the same stack with a layer of HfO₂, less this stack's.", "check_against_measurements": "This method missed its check: for six elements, differences between mean shifts were 0.32 V off, where 0.25 was allowed and predicting no change gives 0.44. That supports a large change's direction, and not its size. The other quantities are unchecked. No measured shift was compared for Li.", "limits": "There is no silicon channel, gate metal or fixed charge, and the layer was put at the interface by hand. The potentials have no explicit long-range electrostatics. PET-MAD's energies favour large dipoles more than r²SCAN's do, so it probably exaggerates differences between layers. The slab's free faces can set its gap. The melt's height is fixed by an assumed volume for each oxide, which the added thickness mostly repeats.", "note": "This is one small glass. Its step scatters from glass to glass by 0.6 to 1.2 V, depending on the layer, so only the mean of many is a prediction. A state's shares are as the DFT code divides it among the atoms, and another division would give other shares.", "zero_of_the_shifts": "The blank only adds HfO₂ to HfO₂, which should shift nothing, yet its vacuum step lies 0.26 ± 0.05 V from that of the stack with no layer, for an unknown cause. So the zero of these shifts is unsure by about that much, and those from the blank were mostly more negative than the measured ones.", "threshold_shift_of_all_cells_V": {"mean": -0.678, "standard_error": 0.085, "cells": 128, "mean_from_the_stack_with_no_layer": -0.414}, "r2SCAN": {"vacuum_step_hafnia_less_silica_eV": -0.276, "slab_gap_eV": 4.219, "highest_filled_state_shares": {"O": 0.95, "Si": 0.0, "Hf": 0.04, "Li": 0.0, "Mg": 0.0}, "lowest_empty_state_shares": {"O": 0.67, "Si": 0.26, "Hf": 0.02, "Li": 0.03, "Mg": 0.03}, "threshold_shift_V": -1.651, "largest_force_left_eV_per_angstrom": 0.059, "dopants": {"Li": {"effective_coordination_number": 3.03, "oxygen_bond_angstrom": 1.971, "share_of_its_oxygens_on_Si": 0.42, "share_of_its_oxygens_on_Hf": 0.67}, "Mg": {"effective_coordination_number": 4.49, "oxygen_bond_angstrom": 2.025, "share_of_its_oxygens_on_Si": 0.65, "share_of_its_oxygens_on_Hf": 0.59}}, "Si_O_Si_bridges": 39, "oxygens_on_one_Si": 17, "O_O_bonds": 0}, "structure_from_the_learned_potentials": {"cell_angstrom": [10.5, 10.5, 27.0], "elements": "O O O O Si O O Si Si Si O O Si O O O O Si Si O O O O O Si Si O Si O O O O O Si Si Si O Si Si Si Si O O O O O O Si O O O O O O O O O O Si Si Si O O Si O O Si O O O Si O O O O O Hf O O Hf O O O O Hf O O O O O O O Hf O Hf O Hf O O Hf O O Hf Hf Hf Hf O Hf Hf O O Hf O O Hf O O O O O O Hf Hf O Hf O O O O O Hf Hf Hf O O Hf O Hf O O Hf O O O Li Li Mg Mg O Mg O O O Li Li Mg O O", "tags": "10110100000110001001000101100101011111111000110110010101111011101001000121111222212212211111221112221112111221121212212121112112121222221221122211111111111111", "positions_angstrom": [[2.018, 6.49, 10.501], [8.428, 9.501, 7.199], [1.325, 2.574, 9.32], [1.746, 7.177, 13.745], [6.46, 1.243, 5.722], [5.337, 7.834, 10.696], [7.334, 5.438, 5.439], [0.918, 10.482, 6.236], [5.293, 10.36, 7.967], [8.407, 6.592, 5.898], [3.147, 2.494, 5.805], [9.359, 5.252, 12.363], [6.489, 9.044, 10.672], [2.041, 4.934, 5.776], [6.105, 4.55, 7.689], [6.341, 0.931, 7.315], [5.572, 10.429, 9.652], [0.314, 2.493, 8.049], [7.405, 8.448, 7.894], [2.811, 9.163, 9.344], [0.814, 1.424, 6.959], [8.409, 8.034, 5.067], [5.873, 8.886, 7.506], [4.957, 5.31, 9.816], [0.693, 5.272, 6.643], [5.005, 5.745, 13.898], [3.432, 9.59, 12.256], [3.574, 0.929, 5.85], [9.287, 2.164, 8.442], [5.191, 2.673, 9.43], [3.861, 0.274, 7.326], [6.594, 5.434, 13.964], [2.281, 0.068, 5.338], [1.275, 9.349, 9.021], [1.426, 5.966, 14.715], [0.3, 1.133, 14.861], [4.974, 1.338, 11.689], [0.799, 6.608, 9.444], [8.787, 2.382, 10.015], [8.746, 5.334, 10.866], [3.574, 0.68, 12.346], [7.872, 6.982, 7.39], [10.147, 10.115, 5.288], [5.003, 0.852, 5.052], [7.015, 9.582, 12.039], [0.303, 8.145, 9.505], [0.218, 3.897, 7.308], [5.816, 1.509, 10.354], [2.345, 1.46, 11.498], [9.927, 5.966, 5.872], [1.153, 6.205, 7.871], [4.78, 5.849, 12.251], [7.592, 0.254, 5.062], [4.526, 7.208, 14.45], [3.555, 4.084, 7.816], [7.437, 1.53, 10.384], [1.481, 4.605, 13.776], [7.287, 6.118, 10.97], [1.053, 1.512, 10.535], [6.264, 4.364, 6.057], [5.664, 6.198, 10.955], [0.652, 0.126, 9.851], [9.915, 5.812, 9.872], [4.898, 4.13, 8.73], [8.293, 3.881, 10.306], [6.743, 2.852, 5.608], [3.355, 4.049, 6.19], [0.96, 2.0, 13.7], [0.94, 9.397, 7.44], [4.732, 4.597, 5.502], [8.635, 9.6, 5.589], [7.523, 8.627, 9.507], [4.404, 9.44, 20.132], [0.539, 4.292, 17.722], [8.384, 7.897, 14.059], [8.127, 2.406, 16.506], [9.384, 4.047, 16.544], [7.173, 0.694, 21.892], [1.875, 9.439, 19.926], [0.633, 2.441, 21.514], [7.173, 7.696, 21.904], [8.939, 3.885, 14.521], [7.173, 4.189, 21.898], [4.73, 4.195, 21.941], [1.694, 9.701, 17.587], [4.729, 7.689, 21.943], [4.408, 2.443, 20.127], [8.194, 7.628, 18.319], [5.727, 0.443, 17.517], [5.529, 2.524, 16.053], [3.027, 4.163, 18.245], [5.783, 7.959, 17.521], [5.878, 2.441, 21.521], [9.651, 9.44, 20.135], [4.312, 4.057, 16.646], [10.459, 5.923, 15.466], [6.725, 2.239, 17.865], [4.731, 0.693, 21.943], [7.124, 5.949, 19.943], [5.876, 9.44, 21.524], [0.133, 2.262, 16.136], [0.594, 7.905, 17.575], [4.519, 0.709, 15.794], [0.628, 5.941, 21.517], [1.653, 2.386, 17.778], [7.115, 9.403, 17.86], [8.1, 5.752, 16.25], [3.29, 7.691, 20.412], [5.872, 5.942, 21.524], [2.913, 2.51, 16.141], [8.137, 0.681, 18.412], [8.537, 7.693, 20.425], [3.002, 0.764, 18.19], [7.123, 9.442, 19.939], [6.894, 5.906, 17.846], [4.407, 5.943, 20.124], [9.985, 4.195, 21.945], [6.018, 10.385, 14.792], [1.926, 7.694, 21.89], [8.322, 9.572, 16.26], [9.653, 5.944, 20.131], [1.464, 6.15, 17.885], [7.817, 9.759, 14.22], [0.467, 0.675, 18.11], [3.293, 4.192, 20.409], [5.266, 5.814, 16.537], [3.649, 1.246, 13.872], [1.88, 2.444, 19.926], [3.433, 9.436, 16.153], [1.926, 4.188, 21.883], [4.17, 7.541, 16.457], [3.295, 0.691, 20.409], [8.541, 4.193, 20.424], [9.986, 0.692, 21.944], [9.656, 2.445, 20.131], [0.631, 9.439, 21.516], [8.32, 4.311, 18.311], [8.543, 0.692, 20.421], [1.926, 0.689, 21.88], [3.068, 7.518, 18.21], [8.476, 5.924, 14.219], [1.877, 5.948, 19.93], [9.984, 7.689, 21.948], [7.128, 2.447, 19.937], [7.215, 2.964, 14.91], [9.385, 7.797, 16.722], [10.332, 3.562, 13.189], [2.66, 3.013, 14.188], [4.178, 4.458, 14.478], [3.21, 8.156, 10.876], [2.482, 5.991, 16.073], [9.302, 0.643, 14.352], [10.06, 2.113, 11.095], [3.031, 8.524, 13.838], [1.787, 5.965, 12.258], [9.353, 0.767, 16.924], [0.977, 10.399, 15.672], [5.782, 4.038, 18.107]]}, "structure_after_r2SCAN": {"cell_angstrom": [10.5, 10.5, 27.0], "elements": "O O O O Si O O Si Si Si O O Si O O O O Si Si O O O O O Si Si O Si O O O O O Si Si Si O Si Si Si Si O O O O O O Si O O O O O O O O O O Si Si Si O O Si O O Si O O O Si O O O O O Hf O O Hf O O O O Hf O O O O O O O Hf O Hf O Hf O O Hf O O Hf Hf Hf Hf O Hf Hf O O Hf O O Hf O O O O O O Hf Hf O Hf O O O O O Hf Hf Hf O O Hf O Hf O O Hf O O O Li Li Mg Mg O Mg O O O Li Li Mg O O", "tags": "10110100000110001001000101100101011111111000110110010101111011101001000121111222212212211111221112221112111221121212212121112112121222221221122211111111111111", "positions_angstrom": [[1.865, 6.447, 10.484], [8.428, 9.501, 7.199], [1.292, 2.561, 9.334], [1.441, 7.019, 13.61], [6.46, 1.243, 5.722], [5.238, 7.836, 10.608], [7.334, 5.438, 5.439], [0.918, 10.482, 6.236], [5.293, 10.36, 7.967], [8.407, 6.592, 5.898], [3.147, 2.494, 5.805], [9.197, 5.177, 12.264], [6.377, 9.033, 10.608], [2.041, 4.934, 5.776], [6.105, 4.55, 7.689], [6.341, 0.931, 7.315], [5.523, 10.421, 9.632], [0.314, 2.493, 8.049], [7.405, 8.448, 7.894], [2.711, 9.123, 9.396], [0.814, 1.424, 6.959], [8.409, 8.034, 5.067], [5.873, 8.886, 7.506], [4.878, 5.348, 9.741], [0.693, 5.272, 6.643], [4.696, 5.603, 13.769], [3.295, 9.498, 12.214], [3.574, 0.929, 5.85], [9.287, 2.164, 8.442], [5.162, 2.681, 9.456], [3.861, 0.274, 7.326], [6.275, 5.234, 13.812], [2.281, 0.068, 5.338], [1.193, 9.335, 9.035], [1.086, 5.787, 14.544], [-0.059, 0.929, 14.681], [4.867, 1.268, 11.676], [0.68, 6.598, 9.41], [8.702, 2.381, 9.97], [8.609, 5.316, 10.774], [3.45, 0.579, 12.298], [7.872, 6.982, 7.39], [10.147, 10.115, 5.288], [5.003, 0.852, 5.052], [6.832, 9.598, 11.983], [0.185, 8.137, 9.454], [0.218, 3.897, 7.308], [5.75, 1.493, 10.377], [2.26, 1.417, 11.463], [9.927, 5.966, 5.872], [1.153, 6.205, 7.871], [4.557, 5.871, 12.122], [7.592, 0.254, 5.062], [4.198, 7.053, 14.328], [3.555, 4.084, 7.816], [7.374, 1.51, 10.38], [1.167, 4.433, 13.601], [7.163, 6.113, 10.923], [0.958, 1.494, 10.531], [6.264, 4.364, 6.057], [5.544, 6.214, 10.909], [0.54, 0.122, 9.827], [9.774, 5.81, 9.779], [4.898, 4.13, 8.73], [8.153, 3.872, 10.186], [6.743, 2.852, 5.608], [3.355, 4.049, 6.19], [0.643, 1.793, 13.543], [0.94, 9.397, 7.44], [4.732, 4.597, 5.502], [8.635, 9.6, 5.589], [7.482, 8.63, 9.506], [3.952, 9.219, 19.943], [0.1, 4.077, 17.533], [7.947, 7.71, 13.884], [7.72, 2.185, 16.279], [8.965, 3.813, 16.352], [6.721, 0.473, 21.703], [1.423, 9.218, 19.737], [0.181, 2.22, 21.325], [6.721, 7.476, 21.715], [8.57, 3.686, 14.314], [6.721, 3.968, 21.709], [4.278, 3.974, 21.752], [1.278, 9.474, 17.392], [4.278, 7.468, 21.754], [3.956, 2.222, 19.938], [7.775, 7.413, 18.136], [5.328, 0.256, 17.406], [5.118, 2.331, 15.917], [2.586, 3.978, 18.064], [5.372, 7.763, 17.375], [5.426, 2.22, 21.332], [9.2, 9.219, 19.946], [3.908, 3.878, 16.483], [10.1, 5.741, 15.248], [6.339, 2.076, 17.681], [4.279, 0.472, 21.754], [6.672, 5.728, 19.754], [5.425, 9.219, 21.335], [-0.257, 2.051, 15.95], [0.191, 7.672, 17.382], [4.125, 0.498, 15.73], [0.176, 5.72, 21.328], [1.238, 2.179, 17.586], [6.711, 9.206, 17.685], [7.753, 5.556, 16.086], [2.838, 7.47, 20.223], [5.42, 5.721, 21.335], [2.5, 2.354, 15.973], [7.734, 0.485, 18.219], [8.085, 7.472, 20.236], [2.596, 0.548, 17.958], [6.671, 9.221, 19.75], [6.495, 5.707, 17.659], [3.955, 5.722, 19.935], [9.533, 3.974, 21.756], [5.636, 10.144, 14.738], [1.474, 7.473, 21.701], [7.975, 9.346, 16.119], [9.201, 5.724, 19.942], [1.055, 5.913, 17.702], [7.444, 9.582, 14.114], [0.061, 0.449, 17.914], [2.841, 3.971, 20.22], [4.902, 5.617, 16.346], [3.417, 1.141, 13.805], [1.428, 2.222, 19.737], [3.027, 9.203, 15.956], [1.474, 3.967, 21.694], [3.777, 7.336, 16.317], [2.843, 0.47, 20.22], [8.089, 3.972, 20.235], [9.534, 0.472, 21.754], [9.204, 2.224, 19.942], [0.18, 9.218, 21.327], [7.861, 4.037, 18.106], [8.091, 0.471, 20.232], [1.474, 0.468, 21.691], [2.646, 7.299, 18.037], [8.155, 5.759, 14.07], [1.425, 5.726, 19.741], [9.532, 7.468, 21.759], [6.676, 2.226, 19.748], [6.818, 2.769, 14.687], [8.969, 7.596, 16.58], [10.032, 3.387, 13.047], [2.34, 2.846, 14.016], [3.842, 4.303, 14.27], [3.085, 8.037, 10.896], [2.117, 5.752, 15.906], [8.935, 0.461, 14.187], [9.964, 2.143, 11.058], [2.684, 8.433, 13.799], [1.48, 5.817, 12.149], [8.951, 0.555, 16.732], [0.614, 10.187, 15.477], [5.339, 3.852, 17.951]]}, "run_times": ["melt and quench of 2 cells with the learned potential PET-MAD, 64 runs (158 atoms): 2,810 to 4,881 s each on 4 vCPUs (AMD EPYC, Intel Xeon).", "r²SCAN relaxation, 128 runs (158 atoms): 86 to 916 s each on 16 vCPUs (AMD EPYC, Intel Xeon).", "HSE06 single point, 4 runs (158 atoms): 367 to 1,049 s each on 16 vCPUs (AMD EPYC, Intel Xeon)."]}